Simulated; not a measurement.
{"material": "amorphous Ge₄₅S₅₅", "nominal_atomic_percent": {"Ge": 45.0, "S": 55.0}, "how_its_cells_were_made": "A learned potential (a NEP) cooled 6 melts of about 100 atoms (starting temperature 1200 K) at 0.7 K/ps, under 0.3 GPa, and another, PET-MAD, annealed them. VASP, in r²SCAN+rVV10 without spin, then relaxed each glass's atoms and volume at 0 K. The melts were cooled under a load, which was chosen to bring six trial glasses near their measured densities. So fast a quench leaves more disorder than a real glass has, and the composition may really crystallise or unmix.", "cell": "Number 4 of 6. One cell's values scatter about the glass's.", "atoms_in_the_cell": {"Ge": 45, "S": 55}, "structure": {"method": "A learned potential's quench, last relaxed in r²SCAN+rVV10 by our DFT code.", "cubic_cell_side_angstrom": 13.412, "positions_angstrom": {"Ge": [[8.3, 0.77, 7.46], [11.12, 1.81, 0.44], [3.92, 9.44, 1.12], [8.35, 10.83, 7.95], [0.63, 0.47, 1.79], [2.0, 10.31, 6.09], [5.92, 6.52, 12.85], [7.57, 2.25, 0.65], [6.22, 9.71, 11.58], [9.33, 11.4, 1.72], [3.79, 7.9, 8.72], [11.55, 1.65, 6.58], [0.18, 9.85, 3.28], [11.07, 7.58, 2.88], [3.55, 2.91, 6.29], [3.18, 5.88, 4.45], [7.84, 2.12, 10.69], [4.55, 11.6, 4.56], [7.74, 5.92, 11.1], [7.87, 7.3, 7.55], [4.93, 3.4, 11.91], [8.19, 5.64, 2.19], [1.26, 7.12, 11.84], [0.61, 8.5, 0.49], [2.13, 10.09, 10.21], [2.65, 0.55, 12.27], [10.74, 5.75, 6.15], [7.94, 0.63, 3.8], [4.35, 6.61, 6.58], [0.98, 0.5, 8.04], [3.13, 6.14, 10.43], [7.82, 9.35, 0.77], [4.5, 13.13, 7.52], [11.42, 5.0, 12.25], [0.31, 3.56, 10.48], [5.11, 10.0, 9.33], [1.56, 11.65, 2.07], [0.11, 11.6, 10.36], [1.26, 7.58, 3.75], [10.71, 12.91, 10.33], [10.8, 9.81, 10.03], [9.96, 3.42, 3.46], [2.25, 2.84, 3.35], [13.0, 6.32, 8.91], [6.68, 4.68, 5.09]], "S": [[6.32, 4.05, 10.28], [6.28, 11.03, 13.35], [5.04, 4.94, 3.51], [11.79, 11.15, 11.82], [4.55, 4.85, 0.12], [3.72, 11.84, 9.56], [6.6, 2.04, 2.62], [11.6, 3.5, 1.76], [2.71, 12.42, 5.95], [5.15, 4.38, 7.09], [0.42, 5.07, 12.5], [10.07, 1.09, 3.72], [9.1, 0.73, 0.22], [1.87, 4.16, 5.52], [1.81, 9.09, 8.0], [9.39, 8.96, 7.33], [6.99, 1.35, 5.74], [9.05, 5.41, 7.61], [6.22, 10.51, 7.45], [11.65, 4.76, 9.71], [3.08, 2.61, 11.11], [6.62, 7.29, 9.37], [8.77, 11.33, 10.09], [7.69, 11.87, 3.31], [1.6, 1.91, 0.44], [1.58, 5.24, 8.88], [0.68, 0.37, 10.62], [11.53, 3.84, 5.3], [13.08, 7.98, 10.39], [12.39, 7.06, 6.89], [9.69, 6.96, 4.58], [3.72, 12.12, 2.44], [6.45, 7.2, 5.76], [3.16, 1.66, 8.14], [3.54, 9.37, 4.82], [9.86, 2.1, 8.22], [11.96, 11.63, 8.66], [12.88, 6.36, 2.79], [13.3, 10.51, 5.46], [11.44, 2.62, 11.82], [6.84, 0.6, 9.14], [4.51, 8.25, 12.23], [6.45, 7.49, 1.46], [11.25, 9.84, 2.9], [1.96, 10.54, 0.03], [8.2, 8.68, 12.0], [12.08, 13.28, 0.92], [2.41, 7.49, 1.65], [4.02, 1.66, 4.59], [8.29, 4.27, 0.15], [9.29, 12.32, 6.64], [6.08, 1.5, 12.5], [9.81, 7.06, 1.14], [13.29, 2.48, 7.86], [0.52, 1.32, 3.83]]}}, "density": {"method": "The volume that VASP's r²SCAN+rVV10 gave after the learned potential's quench.", "known_error": "It was about 4% under the measured density in 32 chalcogenide glasses and films.", "g_per_cm3": 3.46}, "thermal_conductivity": {"method": "Calculated by the harmonic theory of Allen and Feldman, in r²SCAN+rVV10 without spin, by our plane-wave PAW DFT code. That relaxed the cell's atoms again at its volume, to 0.003 eV/Å, and found its force constants by perturbation theory, at 300 eV and Γ. They were interpolated to 4×4×4 wavevectors, with the long-ranged forces of the Born charges. A mode's diffusivity sums its couplings to the others by the heat flux, and we gave that sum's delta function a Gaussian's standard deviation of 0.58 meV, which is four spacings of the lower half of the modes. The modes have Bose–Einstein statistics, and the structure is frozen at every temperature. Anharmonicity, the long free paths of sound waves, any electrons' heat and a film's interfaces are left out.", "known_error": "It usually reads low, and it failed its check on changes. For about 35 chalcogenide glasses and films at room temperature, it gave a median of about 0.75 of the measured value, and 0.6 to 1.15 for eight in ten. Most bulk selenides read about 0.7, as did Ge₂Sb₂Te₅, the best-measured film, while one laboratory's films and two Te-rich glasses mostly read high. It followed the changes among bulk Ge–Ga–Se glasses, but among like tellurides it did worse than assuming none. Other temperatures are unchecked, and many such glasses soften or crystallise below 600 K.", "at_300_k_w_per_m_k": 0.265, "along_x_y_and_z_at_300_k_w_per_m_k": [0.244, 0.264, 0.287], "by_temperature_w_per_m_k": {"100 K": 0.211, "150 K": 0.238, "200 K": 0.252, "250 K": 0.26, "300 K": 0.265, "400 K": 0.27, "500 K": 0.272, "600 K": 0.274}}, "dielectric_response": {"method": "Perturbation theory in r²SCAN+rVV10 by our DFT code, on one shifted k-point, with the ions' part from the harmonic modes at Γ. One soft mode can dominate that part in a cell.", "known_error": "These weren't checked against measurements, and defect levels in a quenched cell's gap can inflate them. In 99 chalcogenide cells the electronic constant was a median 6% above that of a method in VASP, and the static one 9%. In this cell, the program warned that the k-points may be too few for this response.", "electronic_dielectric_constant": 8.17, "static_dielectric_constant": 17.4, "mean_born_charges_e": {"Ge": 2.38, "S": -1.95}}, "run_times": ["r²SCAN+rVV10 relaxation, perturbation theory with a field and Allen–Feldman sums in our DFT code (100 atoms): 562 s on 16 vCPUs (AMD EPYC)."]}